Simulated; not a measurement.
{"formula": "At2Cl", "space_group": "C2", "property": "electric field gradients and quadrupole couplings", "method": {"name": "r²SCAN+rVV10", "program": "dft", "known_error": "In our tests on 74 crystals, 83 quadrupole couplings of various elements lay typically 10% from the measured ones, and within 25% four times in five, though small ones can be far off."}, "notes": ["The gradients are for atoms at rest. Vzz is the tensor's principal value of largest size. A coupling is the size of eQVzz/h, for the isotope's tabulated quadrupole moment Q (Stone, IAEA, INDC(NDS)-0833, 2021). A site's number counts its element's sites in the structure's order.", "Spin–orbit coupling is left out, which can move the gradients at and beside At. In our tests it moved some heavy elements' by next to nothing, and Bi's in Bi₂Se₃ by over half.", "We haven't compared a gradient at At1, At2 and At3 with measurement, so the known error doesn't cover it.", "The remaining notes are on the crystal's structure and ground state.", "Nearly all the compounds of At from which the hull is built are copies of like elements' compounds, so a missing competing phase is likelier than usual.", "Spin–orbit coupling, left out unless a result names it, is strong in At. In our r²SCAN tests it raised four astatides' formation energies by 0.2 eV per At atom, lowered KAtF₄'s by as much, and narrowed the astatides' gaps by up to 0.9 eV.", "The gap in r²SCAN+rVV10 is typically 20 to 30% too narrow, by our tests.", "With spin–orbit coupling a gap in r²SCAN+rVV10 is usually too narrow, so it needn't be nearer the real one than the gap without."], "caution": "Some of these results are doubtful; see the notes after them.", "values": {"sites": {"At1": {"Vzz_1e21_V_per_m2": -184, "asymmetry": 0.15}, "At2": {"Vzz_1e21_V_per_m2": 408, "asymmetry": 0.01}, "At3": {"Vzz_1e21_V_per_m2": 336, "asymmetry": 0.07}, "Cl": {"Vzz_1e21_V_per_m2": -18.1, "asymmetry": 0.94, "Vzz_axis": "at 90° to its shortest bond (to At)", "isotope": "35Cl", "quadrupole_coupling_size_MHz": 35.8, "highest_NQR_line_MHz": 20.4}}}, "structure": {"cell": {"a": 7.159, "b": 5.36, "c": 12.743, "beta": 102.45}, "sites": [["At", "2a", 0, 0, 0], ["At", "2b", 0, 0.2784, 0.5], ["At", "4c", 0.0739, 0.6235, 0.1796], ["Cl", "4c", 0.1604, 0.2552, 0.3324]], "relaxed_in": "r²SCAN+rVV10", "starting_structure": "a guess, made by putting other elements into another crystal's structure, with its cell estimated from like compounds, by learned potentials and a fit to DFT's volumes"}, "ground_state": {"method": "r²SCAN+rVV10", "program": "dft", "energy_above_hull_meV_per_atom": 16, "magnetic_order": "none"}, "notes_on_the_results": {"notes": ["By Löwdin's projections, Cl's p orbital along the axis of Vzz holds 1.99 electrons, and the two across it 1.68 each on average. These counts move charge from anions to cations, so they compare only between sites with like neighbours, and to about 0.03 electron. They can explain a change of tens of percent in a gradient, but no smaller one.", "Where the asymmetry is near 1, Vzz's sign and axis say little.", "The remaining notes are on the crystal's structure and ground state.", "The crystal's relaxation moved far from the starting structure."]}, "run_times": {"this_property": ["r²SCAN+rVV10 single point with electric field gradients (6 atoms, 192 k-points): 26 s on 4 vCPUs (AMD EPYC).", "r²SCAN+rVV10 single point (6 atoms, 192 k-points): 47 s on 4 vCPUs (AMD EPYC).", "Together these used 4.9 vCPU-minutes."]}}